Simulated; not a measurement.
{"formula": "Pd5AuGe", "space_group": "P4/mmm", "property": "surface energy and work function", "of": {"face": "(1 0 0)", "termination": "half a plane of Pd2Au, with Pd3Ge at 1.99 Å beneath it as cut"}, "method": {"name": "r²SCAN on a slab", "program": "dft", "known_error": "In our r²SCAN tests, work functions were 0.2 eV too low on average and up to 0.7 (37 faces of 16 crystals), and five elements' mean surface energies within 21% of measurement; compounds' are untested."}, "notes": ["The surface stress is rough: in our test on one face of a metal, it went from 0.8 to 1.9 N/m with the mesh and the thickness.", "The cut leaves half of one plane on each side, and a face that ends in a whole plane can have very different values.", "The cut breaks 25.1 Pd–Pd (2.82 to 2.94 Å), 14.3 Pd–Au (2.82 to 2.84 Å) and 7.2 Pd–Ge (2.48 Å) bonds per nm², for the two new faces together.", "The slab is bare and stoichiometric. A learned potential (PET-OMat) chose its cut and starting positions, from which r²SCAN relaxed it. A reconstruction may have been missed, and no other thickness was tried.", "The values leave out spin–orbit coupling."], "values": {"surface_energy_J_per_m2": 1.46, "work_function_eV": 4.76, "tensile_surface_stress_averaged_over_directions_N_per_m": 1.3, "outer_atoms_move_out_from_slab_middle_A": {"Pd": -0.13, "Au": -0.15}}, "structure": {"cell": {"a": 3.985, "c": 6.999}, "sites": [["Pd", "1a", 0, 0, 0], ["Pd", "4i", 0, 0.5, 0.2897], ["Au", "1c", 0.5, 0.5, 0], ["Ge", "1b", 0, 0, 0.5]], "relaxed_in": "r²SCAN", "starting_structure": "a calculated one from the Alexandria database", "slab": {"atoms": 56, "thickness_A": 15.9, "surface_cell": {"a": 3.99, "b": 14.0, "gamma": 90.0}}}, "ground_state": {"method": "r²SCAN", "program": "dft", "energy_above_hull_meV_per_atom": 9, "magnetic_order": "none"}, "notes_on_the_results": {"notes": ["Another cut of this face gives 1.43 J/m², as the mean of its two sides."]}, "run_times": {"this_property": ["The learned potential PET-OMat, first guess at the structure, which DFT may not use (7 atoms): 7 s on 4 vCPUs (AMD EPYC).", "The learned potential PET-OMat, screening and relaxations of candidate slabs, 3 runs (at most 112 atoms): from 33 s (1 face) to 4.0 min (13 faces) on 16 vCPUs, summing to 5.2 min.", "r²SCAN relaxation in a fixed cell, 4 runs (cell with vacuum, 4 steps): from 24 s (28 atoms, 49 k-points) to 65 s (56 atoms, 30 k-points) on 16 vCPUs (AMD EPYC), summing to 2.9 min.", "r²SCAN single point, 6 runs: from 17 s (14 atoms, 10×10×10 k-mesh) to 81 s (56 atoms, 56 k-points, cell with vacuum) on 16 vCPUs (AMD EPYC), summing to 4.6 min.", "r²SCAN single point, 2 runs (7 atoms): 39 s (1,904 k-points) and 59 s (2,100 k-points) on 4 vCPUs (AMD EPYC).", "Together these used 3.5 vCPU-hours.", "These runs were for 4 cuts of its faces together."]}}